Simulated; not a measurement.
{"formula": "CaBi2O4", "space_group": "C2/c", "property": "large polarons", "method": {"name": "r²SCAN, by Fröhlich's model and Feynman's solution of it, from the band masses, the Born charges and the vibrations at Γ", "program": "dft", "known_error": "In our tests on six simple semiconductors and halides, the electrons' coupling lay within 20% of the value that follows from measurements in five (listed by Devreese, arXiv:cond-mat/0004497) and was half of it in CuCl (whose measured phonon we took from memory), and holes, edges of d or f bands and compounds of Pb, Bi or Po weren't tested."}, "notes": ["Spin–orbit coupling is left out. Where an edge is made of the levels of Bi, other than s levels, it can change that carrier's mass severalfold, and the other values change with the mass.", "Masses are in electron masses, at the polar phonons' energy from each band edge, and α is the Fröhlich coupling. The model leaves out short-range forces, which can trap a carrier whatever its α.", "Here k is in the reciprocal vectors of the cell that is given.", "The remaining notes are on the crystal's structure and ground state.", "With spin–orbit coupling a gap in r²SCAN is usually too narrow, so it needn't be nearer the real one than the gap without."], "caution": "The crystal's structure or ground state is in some doubt; see the notes after the results.", "values": {"electron_frohlich_coupling": 2.63, "electron_polaron_binding_meV": 133, "electron_polaron_mass_m_e": 1.6, "hole_frohlich_coupling": null, "hole_polaron_binding_meV": null, "hole_polaron_mass_m_e": null, "mean_longitudinal_polar_phonon_meV": 49}, "structure": {"cell": {"a": 16.814, "b": 11.64, "c": 12.342, "beta": 125.02}, "sites": [["Ca", "8f", 0.0469, 0.1007, 0.4188], ["Ca", "8f", 0.2066, 0.2129, 0.3365], ["Bi", "8f", 0.0624, 0.4065, 0.4395], ["Bi", "8f", 0.0844, 0.26, 0.9888], ["Bi", "8f", 0.1472, 0.0976, 0.7683], ["Bi", "8f", 0.1911, 0.4618, 0.7844], ["O", "8f", 0.004, 0.1069, 0.9242], ["O", "8f", 0.0597, 0.3657, 0.6054], ["O", "8f", 0.0644, 0.2834, 0.1392], ["O", "8f", 0.1019, 0.062, 0.2844], ["O", "8f", 0.1452, 0.2722, 0.4532], ["O", "8f", 0.1873, 0.0826, 0.6356], ["O", "8f", 0.2002, 0.4899, 0.6216], ["O", "8f", 0.2239, 0.1844, 0.1595]], "relaxed_in": "r²SCAN", "starting_structure": "a calculated one from the Materials Project"}, "ground_state": {"method": "r²SCAN", "program": "dft", "energy_above_hull_meV_per_atom": 0, "magnetic_order": "none"}, "notes_on_the_results": {"notes": ["ε∞ is 4.51 and ε₀ is 15.9, and 1/ε∞ − 1/ε₀, as a mean over directions, is 0.154. The longitudinal polar modes that screen most lie between 21 and 81 meV. One mean stands for them only roughly.", "Electrons, at the zone-boundary point k = (1, 0, 0): the conductivity mass is 0.82, and α uses ⟨√m⟩² = 0.93. Summed over the polar modes, α is 2.63, and with a mean phonon of 49 meV the length √(ħ/2mω) is 9.2 Å. The polaron is bound by 133 meV, and its mass is 1.6. With the band's anisotropy, the coupling is taken to add to the polaron's mass as α = 3.05 would in a round band. By direction and band, the masses run from about 0.44 to 2.7 or more, so one mass stands for them only roughly.", "Holes, at Γ: the conductivity mass is 3.0, and α uses ⟨√m⟩² = 3.5, over 2 bands. Summed over the polar modes, α is 5.05, and with a mean phonon of 49 meV the length √(ħ/2mω) is 4.7 Å. The polaron is bound by 267 meV, and its mass is 14. The bands' mixing, which is left out, would make the polaron heavier. By direction and band, the masses run from about 1.7 to 7.1 or more, so one mass stands for them only roughly. So heavy a carrier, with so short a length, may really be a small polaron, which this model doesn't describe. None of these numbers for the holes counts as a value, since in r²SCAN another valley at a point near k = (0.74, 0, −0.12), or a flat stretch of the band, lies within 0.05 eV of their edge, and the model leaves that out.", "The remaining notes are on the crystal's structure and ground state.", "Learned potentials relaxed some other structures of this formula and put them higher, and DFT didn't calculate them, so one may still be lower.", "The ground state's band edges weren't searched for again with spin–orbit coupling, so its gap with that may be too wide.", "Without spin–orbit coupling, a wide gap in r²SCAN of an oxide of Bi is typically within about 10% of the measured edge of absorption."]}, "run_times": {"this_property": ["r²SCAN DFPT Γ-point phonons, permittivity and Born charges with their ground state (56 atoms, 12 k-points, further k-points of its own for the field's response): 6.2 min on 16 vCPUs (AMD EPYC).", "r²SCAN single point with band energies, 5 runs (56 atoms, 12 k-points): from 24 s (bands at 1 k-point) to 1.9 min (bands at 105 k-points) on 16 vCPUs (AMD EPYC), summing to 4.8 min.", "Together these used 2.9 vCPU-hours."]}}